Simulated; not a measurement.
{"formula": "LaAlF6", "space_group": "R-3m", "property": "effective masses", "method": {"name": "r²SCAN without spin–orbit coupling or phonons, as the bare bands' conductivity masses, averaged over each edge's carriers at 300 K", "program": "The DFT code and BoltzTraP2 26.3.1"}, "notes": ["A carrier's mass is the harmonic mean over directions.", "The distance to the next band is the least at one k-point, among the states within 0.1 eV of the edge.", "A density-of-states mass gives the effective density of states at 300 K, and can lie under the conductivity mass where a band isn't parabolic.", "Values are capped at 50 mₑ. A heavier mass is only rough, and the interpolation's noise can make it far too light.", "Coordinates of k are in the reciprocal axes of the conventional cell.", "The remaining notes are on the crystal's structure and ground state.", "The gap of a halide in r²SCAN is typically 25 to 35% too narrow, by our tests."], "caution": "Some of these results are doubtful; see the notes after them.", "structure": {"cell": {"a": 6.92, "c": 6.666}, "sites": [["La", "3a", 0, 0, 0], ["Al", "3b", 0, 0, 0.5], ["F", "18h", 0.1183, 0.8817, 0.6652]], "relaxed_in": "r²SCAN", "starting_structure": "a calculated one from the Alexandria database"}, "values": {"electron_mass_mₑ": "over 50", "electron_masses_by_direction_mₑ": {"in the ab plane": "over 50", "along c": "over 50"}, "electron_density_of_states_mass_mₑ": 35, "effective_density_of_conduction_states_at_300_K_per_cm3": 5.3e+21, "conduction_bottom_at": "zone-boundary point k = (0, 1, 0.5)", "distance_to_the_next_conduction_band_eV": 0.0, "hole_mass_mₑ": 2.5, "hole_masses_by_direction_mₑ": {"in the ab plane": 1.8, "along c": 9.9}, "hole_density_of_states_mass_mₑ": 3.2, "effective_density_of_valence_states_at_300_K_per_cm3": 1.4e+20, "valence_top_at": "Γ", "distance_to_the_next_valence_band_eV": 0.53}, "ground_state": {"method": "r²SCAN", "program": "dft", "energy_above_hull_meV_per_atom": 42, "magnetic_order": "none"}, "notes_on_the_results": {"notes": ["Electrons, whose edge lies at the zone-boundary point k = (0, 1, 0.5): 79 mₑ in the ab plane and 110 along c, with a harmonic mean of 87. Their density-of-states mass, with all bands and valleys, is 35.3 mₑ. At the edge's own wavevector, the next band lies 0.11 eV higher. Among the states within 0.1 eV of the edge, that vertical distance falls to zero.", "With spin–orbit coupling the conduction bottom is at Γ, so the electrons' masses may differ from these."], "on_the_method": {"known_error": "We have no test on bands as narrow as its electrons', whose masses depend strongly on the functional, and whose real carriers often hop as small polarons, while in our tests the holes' masses of nine semiconductors were 13% off HSE06's."}}, "run_times": {"this_property": ["r²SCAN single point with band energies, 2 runs (8 atoms, 5×5×5 k-mesh): 6 s (bands at 72 k-points) and 8 s (bands at 185 k-points) on 4 vCPUs (AMD EPYC).", "r²SCAN single point with band energies, 2 runs (8 atoms, 5×5×5 k-mesh, bands at 320 k-points): 5 to 7 s each on 16 vCPUs (AMD EPYC).", "BoltzTraP2, band interpolation and Boltzmann transport (8 atoms, 8 bands, 217 irreducible k-points): 8 s on 4 vCPUs (Intel Xeon).", "Together these used 4.7 vCPU-minutes."]}}